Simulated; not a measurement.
{"title": "On β-ZrF₄(100), one Zr atom takes 3 NH₂ in exchange for the surface's halide", "sort": "ligand exchange", "process": "A model of a step in thermal atomic layer etching. Materials and reagents are varied systematically, so this pair needn't be a known or workable etch.", "surface": "β-ZrF₄(100). The reacting atom is one of the top Zr atoms, chosen for its low coordination. It starts with 6 F as neighbours, of which 1 F is terminal.", "notation": "Each energy is that of its equation's right side less the left, so it's negative where energy is released. What isn't in square brackets is a gas.", "series": [{"series": "On fluorides and fluorinated surfaces, a metal atom takes 3 NH₂ in exchange for the surface's halide", "what_changes": "the surface", "here": "β-ZrF₄(100)"}, {"series": "On β-ZrF₄(100), one Zr atom takes 3 of an anionic ligand in exchange for the surface's halide", "what_changes": "the ligand", "here": "NH₂"}, {"series": "On β-ZrF₄(100), one Zr atom takes one NH₂ after another", "what_changes": "their number", "here": 3}], "method": {"slab": "The slab was cut from the crystal, at r²SCAN+rVV10's lattice, as a stoichiometric and nonpolar one whose ending the learned potential PET-MAD chose. Both its sides were relaxed in r²SCAN+rVV10 before its lowest atoms were held. For this record DFT relaxed all but the 54 held atoms of the slab's 160 (Zr₃₂F₁₂₈), in a periodic cell of 12.59 by 12.59 Å at 75° (1.54 nm²) that is 32.5 Å high.", "dft": "Plane-wave PAW DFT in our DFT code, with a cutoff of 570 eV (around which the plane waves fade out), the Γ point alone, Gaussian smearing of 0.02 eV and a dipole correction. Each gas is one molecule in a box, at the same cutoff. Structures were converged on r²SCAN+rVV10's own forces, to 0.03 eV/Å unless a doubt says otherwise, by our optimiser, in which a learned potential only chooses the next point. Each energy is then a single point with a search for lower electronic states, magnetic ones included. The values in HSE06-D3(BJ), rev-vdW-DF2, RPBE and ωB97M-V are such single points on r²SCAN+rVV10's structures, and not those methods' own minima or saddles. RPBE has no dispersion term, so can put a state that dispersion binds, as it does a large adsorbed molecule, far too high.", "search": "Each changed surface was searched with the potential PET-MAD-S 1.6, learned from r²SCAN without spin, with D3(BJ) added, in 432 to 480 relaxations from random starts, short hot dynamics, ligands placed anew and hops of anions. Only forms in which every ligand is whole and bonded to the reacting atom, and no other metal atom has moved by over 1.6 Å, were counted. Those counts include a deeper search, from new starts and with more moves of anions, for the surface with 2 NH₂ on its Zr atom and 2 F fewer, the surface with 3 NH₂ on its Zr atom and 3 F fewer and the surface without its Zr atom and 4 F. The vacancy was also searched without the limit on moves, which gained 0.1 eV at most. Molecules' shapes and spins were searched with the learned potential OrbMol-v2. DFT relaxed the lowest one or few of each, and its own lowest is given. A lower form may exist.", "crystal": "The bulk crystal is ZrF₄ in the space group C2/c, relaxed in r²SCAN+rVV10, with a 3×3×4 mesh of k-points."}, "known_errors": ["This sort missed our check against the temperatures at which chlorosilanes and TiCl₄ begin to etch fluoride powders, which tests only an order. Over 17 cases, the energy of an atom's whole removal from one flat face in r²SCAN+rVV10 put 28 of 38 like pairs (74%) in the measured order, where the mark was 75% and chance gives 50%. Those cases rest on seven slabs, and no other ligand or sort of surface was tested.", "A search with twice the effort and another seed led DFT to a form of one of the changed surfaces over 0.1 eV lower in 11 of 46 repeated cases (by up to 1.33 eV). Those repeats were made without any deeper search. On halides, slabs with 1.5 to 2.1 times the atoms changed 12 cases' energies by 0.076 eV on average (2.1% of their mean size), and by at most 0.22. VASP, on the same structures and where it found the same total moments, changed 26 cases' energies by 0.035 eV on average (1.3% of their mean size), and by at most 0.18. A finer k-mesh changed 24 cases' energies by 0.007 eV on average (0.2% of their mean size), and by at most 0.08.", "With two or more ligands on the atom, one search alone can miss a far lower form. ", "Molecules and crystals passed our check of the changes between like cases, against measured or tabulated enthalpies, which include the vibrations that these energies lack. r²SCAN+rVV10's mean errors, with their shares of the enthalpies' mean size, were 0.17 eV (5%) for 19 sublimations of halides, 0.10 eV (9%) for 13 gaseous dimers and adducts, 0.31 eV (33%) for 9 gas reactions that each exchange two to four F for Cl (half of it from InF₃ alone) and 0.33 eV (35%) for 4 reactions that form gaseous acetylacetonates. In the first two groups its values mostly lie above the enthalpies. On r²SCAN+rVV10's structures the four shares were 4, 8, 50 and 52% in HSE06-D3(BJ); 11, 10, 39 and 46% in rev-vdW-DF2; 43, 42, 41 and 53% in RPBE; 4, 5, 35 and 24% in ωB97M-V.", "Energies are electronic ones, extrapolated to no smearing, with no zero-point, thermal or entropy terms and no spin–orbit coupling. They hold for this slab and coverage, and the slab's size wasn't varied for this case.", "These are differences between minima. No barrier was calculated, nor any decomposition of the ligands, and each gas is the one written molecule, though some would condense or form larger ones."], "values": [{"quantity": "energy to take up the last ligand from its acid", "definition": "[the surface with 2 NH₂ on its Zr atom and 2 F fewer] + NH₃ → [the surface with 3 NH₂ on its Zr atom and 3 F fewer] + HF", "eV": {"r²SCAN+rVV10": 1.02, "HSE06-D3(BJ)": 0.95, "rev-vdW-DF2": 0.99, "RPBE": 1.15, "ωB97M-V": 0.98}, "agreement": "The 4 methods with dispersion agree on the sign, and span 0.07 eV, or 7% of r²SCAN+rVV10's value. RPBE, without dispersion, has the same sign as r²SCAN+rVV10."}, {"quantity": "energy for the atom to leave with its ligands", "definition": "[the surface with 3 NH₂ on its Zr atom and 3 F fewer] → [the surface without its Zr atom and 4 F] + ZrF(NH₂)₃", "eV": {"r²SCAN+rVV10": 4.47, "HSE06-D3(BJ)": 4.19, "rev-vdW-DF2": 3.59, "RPBE": 1.35, "ωB97M-V": 4.51}, "agreement": "The 4 methods with dispersion agree on the sign, and span 0.92 eV, or 21% of r²SCAN+rVV10's value. RPBE, without dispersion, has the same sign as r²SCAN+rVV10."}, {"quantity": "energy for the atom to leave as its plain halide", "definition": "[the starting surface] → [the surface without its Zr atom and 4 F] + ZrF₄", "eV": {"r²SCAN+rVV10": 3.45, "HSE06-D3(BJ)": 3.1, "rev-vdW-DF2": 2.56, "RPBE": 0.65, "ωB97M-V": 3.49}, "agreement": "The 4 methods with dispersion agree on the sign, and span 0.93 eV, or 27% of r²SCAN+rVV10's value. RPBE, without dispersion, has the same sign as r²SCAN+rVV10."}, {"quantity": "energy of the whole removal from this site", "definition": "[the starting surface] + 3 NH₃ → [the surface without its Zr atom and 4 F] + ZrF(NH₂)₃ + 3 HF", "eV": {"r²SCAN+rVV10": 7.33, "HSE06-D3(BJ)": 6.73, "rev-vdW-DF2": 6.31, "RPBE": 4.51, "ωB97M-V": 7.24}, "agreement": "The 4 methods with dispersion agree on the sign, and span 1.02 eV, or 14% of r²SCAN+rVV10's value. RPBE, without dispersion, has the same sign as r²SCAN+rVV10."}, {"quantity": "energy of the whole removal from the bulk crystal", "definition": "[one Zr atom's share of the bulk crystal] + 3 NH₃ → ZrF(NH₂)₃ + 3 HF", "eV": {"r²SCAN+rVV10": 6.47, "HSE06-D3(BJ)": 5.92, "rev-vdW-DF2": 5.64, "RPBE": 4.24, "ωB97M-V": 6.37}, "agreement": "The 4 methods with dispersion agree on the sign, and span 0.83 eV, or 13% of r²SCAN+rVV10's value. RPBE, without dispersion, has the same sign as r²SCAN+rVV10."}], "notes": ["In the search for the surface with 2 NH₂ on its Zr atom and 2 F fewer, the learned potential met a form 0.94 eV below its own lowest, in which a ligand broke up or bonded to another atom than a metal's, and which DFT didn't calculate. That form was passed over, so the state may be metastable.", "In the search for the surface with 3 NH₂ on its Zr atom and 3 F fewer, the learned potential met a form 0.78 eV below its own lowest, in which a ligand broke up or bonded to another atom than a metal's, and which DFT didn't calculate. That form was passed over, so the state may be metastable."], "states": {"about": "All of these are r²SCAN+rVV10's, unless a key names another method. An atom's number is its place in the cell, and a bonded neighbour is any atom within about 1.3 times the sum of the covalent radii. A slab's gap and edges are those of the whole thin slab at its k-points, surface states and underside included, so they aren't the material's own. Where a molecule has no bound empty level, its LUMO is a state of its box. The dipole is the whole cell's, and is positive where its positive end is on top. Numbers differ from state to state. Positions are those of the reacting atom, its ligands and their bonded neighbours, or of the atoms around a vacancy, with the vacuum along +z.", "each": [{"state": "the starting surface", "formula": "Zr₃₂F₁₂₈", "bonded_neighbours_Å": {"Zr25": "F143 1.87, F133 2.02, F110 2.03, F119 2.04, F124 2.05, F116 2.12"}, "bonds_that_tie_it_to_the_surface_Å": {"Zr25": [2.02, 2.03, 2.04, 2.05, 2.12]}, "bader_charges_e": {"Zr25": 2.88}, "gap_eV": {"r²SCAN+rVV10": 5.56, "HSE06-D3(BJ)": 7.06}, "band_edges_from_the_vacuum_eV": {"r²SCAN+rVV10": {"highest_filled": -10.82, "lowest_empty": -5.26}, "HSE06-D3(BJ)": {"highest_filled": -11.98, "lowest_empty": -4.92}}, "dipole_e_Å": 0.01, "positions_Å": "Zr25 15.18 11.83 17.91; F110 17.09 11.22 18.23; F116 15.98 12.85 16.23; F119 13.26 11.81 17.20; F124 15.23 10.32 16.52; F133 14.82 13.74 18.44; F143 14.66 11.03 19.52"}, {"state": "the surface with 2 NH₂ on its Zr atom and 2 F fewer", "formula": "Zr₃₂N₂H₄F₁₂₆", "other_starts_relaxed_by_dft_lie_higher_by_eV": [0.0, 0.17, 0.34], "bonded_neighbours_Å": {"Zr25": "F141 1.89, F123 2.08, F118 2.08, F115 2.12, N162 2.19, N159 2.21"}, "bonds_that_tie_it_to_the_surface_Å": {"Zr25": [2.08, 2.08, 2.12]}, "ligands'_bonds_to_metal_atoms_Å": ["NH₂: N159–Zr21 2.30, N159–Zr25 2.21", "NH₂: N162–Zr24 2.33, N162–Zr25 2.19"], "rise_from_its_starting_place_Å": 0.04, "bader_charges_e": {"Zr25": 2.79, "N159": -1.37, "N162": -1.34, "sum over the ligands": -1.12}, "gap_eV": {"r²SCAN+rVV10": 4.4, "HSE06-D3(BJ)": 5.6}, "dipole_e_Å": 0.39}, {"state": "the surface with 3 NH₂ on its Zr atom and 3 F fewer", "formula": "Zr₃₂N₃H₆F₁₂₅", "other_starts_relaxed_by_dft_lie_higher_by_eV": [0.17, 0.19, 0.28], "bonded_neighbours_Å": {"Zr25": "N164 2.01, N161 2.22, N158 2.22, F140 2.09, F122 2.09, F115 2.18"}, "bonds_that_tie_it_to_the_surface_Å": {"Zr25": [2.09, 2.09, 2.18]}, "ligands'_bonds_to_metal_atoms_Å": ["NH₂: N158–Zr21 2.29, N158–Zr25 2.22", "NH₂: N161–Zr24 2.31, N161–Zr25 2.22", "NH₂: N164–Zr25 2.01"], "rise_from_its_starting_place_Å": 0.02, "bader_charges_e": {"Zr25": 2.69, "N158": -1.36, "N161": -1.33, "N164": -1.32, "sum over the ligands": -1.64}, "gap_eV": {"r²SCAN+rVV10": 3.01, "HSE06-D3(BJ)": 4.06}, "band_edges_from_the_vacuum_eV": {"r²SCAN+rVV10": {"highest_filled": -7.56, "lowest_empty": -4.55}, "HSE06-D3(BJ)": {"highest_filled": -8.25, "lowest_empty": -4.19}}, "dipole_e_Å": 0.6, "positions_Å": "Zr21 18.62 9.65 18.00; Zr24 13.85 15.71 17.94; Zr25 15.19 11.78 17.92; F115 16.27 12.95 16.44; F122 15.26 10.51 16.27; F140 13.22 11.90 17.27; N158 17.21 11.31 18.72; H159 17.83 12.13 18.76; H160 17.06 11.03 19.69; N161 14.87 13.80 18.77; H162 14.35 13.70 19.65; H163 15.78 14.16 19.06; N164 14.53 10.50 19.33; H165 13.54 10.37 19.50; H166 15.04 9.81 19.86"}, {"state": "NH₃", "formula": "NH₃", "bonded_neighbours_Å": {"H1": "N2 1.01"}, "bader_charges_e": {"H1": 0.35, "N2": -1.05}}, {"state": "HF", "formula": "HF", "bonded_neighbours_Å": {"H1": "F2 0.92"}, "bader_charges_e": {"H1": 0.72, "F2": -0.72}}, {"state": "the surface without its Zr atom and 4 F", "formula": "Zr₃₁F₁₂₄", "other_starts_relaxed_by_dft_lie_higher_by_eV": [0.0, 0.06, 0.11, 0.2], "bonded_neighbours_Å": {"F121": "Zr27 1.91", "F129": "Zr24 1.89", "F109": "Zr21 1.89", "Zr24": "F139 1.89, F129 1.89, F114 2.02, F115 2.12, F140 2.15, F120 2.17", "Zr21": "F109 1.89, F137 1.89, F138 2.05, F110 2.08, F112 2.13, F124 2.15", "Zr23": "F144 1.86, F111 2.04, F113 2.07, F116 2.07, F132 2.08, F123 2.09", "Zr26": "F89 2.03, F69 2.04, F120 2.05, F91 2.05, F67 2.09, F131 2.10, F128 2.11", "F116": "Zr23 2.07, Zr7 2.21"}, "gap_eV": {"r²SCAN+rVV10": 5.34, "HSE06-D3(BJ)": 6.87}, "dipole_e_Å": -0.05, "positions_Å": "Zr21 18.72 9.60 18.00; Zr23 11.12 11.19 16.97; Zr24 13.94 15.61 17.89; Zr26 16.74 14.57 15.05; F109 17.22 10.01 19.06; F116 12.07 10.85 15.17; F121 15.20 10.43 16.27; F129 13.27 13.93 18.42"}, {"state": "ZrF(NH₂)₃", "formula": "ZrN₃H₆F", "bonded_neighbours_Å": {"Zr1": "F2 1.93, N9 2.04, N3 2.04, N6 2.04"}, "bader_charges_e": {"Zr1": 2.53, "F2": -0.73, "N3": -1.34, "N6": -1.34, "N9": -1.34}, "homo_lumo_gap_eV": {"r²SCAN+rVV10": 5.19, "HSE06-D3(BJ)": 5.94}, "positions_Å": "Zr1 9.08 7.82 8.65; F2 10.53 6.59 8.31; N3 7.38 6.84 9.22; H4 7.35 6.05 9.84; H5 6.45 6.99 8.85; N6 9.55 9.14 10.15; H7 8.97 9.37 10.95; H8 10.45 9.58 10.27; N9 8.62 8.93 7.00; H10 8.59 8.57 6.05; H11 8.50 9.93 6.96"}, {"state": "ZrF₄", "formula": "ZrF₄", "bonded_neighbours_Å": {"Zr1": "F5 1.90, F3 1.90, F2 1.90, F4 1.90"}, "bader_charges_e": {"Zr1": 2.75, "F5": -0.69}}]}, "run_times": ["r²SCAN+rVV10 relaxation in our DFT code, with the learned potential PET-MAD choosing the steps, 19 runs (155 to 166 atoms): 52 to 462 s each on 16 vCPUs (AMD EPYC, Intel Xeon).", "r²SCAN+rVV10 single point in our DFT code, with a search for lower electronic states, 19 runs (155 to 166 atoms): 105 to 451 s each on 16 vCPUs (AMD EPYC, Intel Xeon, Intel Xeon 6975P-C).", "search for low forms with the learned potential PET-MAD and D3(BJ), 7 runs (155 to 166 atoms): 1,498 to 4,867 s each on 16 vCPUs (AMD EPYC, Intel Xeon).", "search for low forms with the learned potential PET-MAD and D3(BJ), 3 runs (155 to 160 atoms): 2,904 to 3,748 s each on 32 vCPUs (AMD EPYC).", "rev-vdW-DF2 single point in our DFT code, with a search for lower electronic states, 5 runs (155 to 166 atoms): 51 to 160 s each on 16 vCPUs (AMD EPYC, Intel Xeon).", "RPBE single point in our DFT code, with a search for lower electronic states, 5 runs (155 to 166 atoms): 42 to 92 s each on 16 vCPUs (AMD EPYC, Intel Xeon).", "HSE06-D3(BJ) single point in our DFT code, with a search for lower electronic states, 2 runs (155 to 160 atoms): 21 to 23 s each on one H200.", "ωB97M-V single point in our DFT code, with a search for lower electronic states (160 atoms): 59 s on one H200.", "HSE06-D3(BJ) single point in our DFT code, with a search for lower electronic states (164 atoms): 750 s on 16 vCPUs (AMD EPYC).", "ωB97M-V single point in our DFT code, with a search for lower electronic states, 4 runs (155 to 166 atoms): 62 to 80 s each on one H100.", "HSE06-D3(BJ) single point in our DFT code, with a search for lower electronic states, 2 runs (155 to 166 atoms): 22 to 28 s each on one H100.", "search for a molecule's low forms with the learned potential OrbMol-v2, 4 runs (2 to 11 atoms): 13 to 27 s each on 8 vCPUs (AMD EPYC, Intel Xeon).", "r²SCAN+rVV10 relaxation of a molecule in our DFT code, with the learned potential OrbMol-v2 choosing the steps, 4 runs (2 to 11 atoms): 12 to 50 s each on 16 vCPUs (AMD EPYC, Intel Xeon).", "r²SCAN+rVV10 single point of a molecule in our DFT code, with a search for lower electronic states, 4 runs (2 to 11 atoms): 32 to 152 s each on 8 vCPUs (AMD EPYC, Intel Xeon).", "rev-vdW-DF2 single point of a molecule in our DFT code, with a search for lower electronic states, 4 runs (2 to 11 atoms): 18 to 87 s each on 8 vCPUs (AMD EPYC, Intel Xeon).", "RPBE single point of a molecule in our DFT code, with a search for lower electronic states, 4 runs (2 to 11 atoms): 9 to 54 s each on 8 vCPUs (AMD EPYC, Intel Xeon).", "HSE06-D3(BJ) single point of a molecule in our DFT code, with a search for lower electronic states, 2 runs (2 to 4 atoms): 19 to 54 s each on 8 vCPUs (AMD EPYC, Intel Xeon).", "ωB97M-V single point of a molecule in our DFT code, with a search for lower electronic states, 2 runs (2 to 4 atoms): 66 to 191 s each on 8 vCPUs (AMD EPYC, Intel Xeon).", "HSE06-D3(BJ) single point of a molecule in our DFT code, with a search for lower electronic states (11 atoms): 76 s on 16 vCPUs (Intel Xeon).", "ωB97M-V single point of a molecule in our DFT code, with a search for lower electronic states (11 atoms): 102 s on 16 vCPUs (AMD EPYC).", "HSE06-D3(BJ) single point of a molecule in our DFT code, with a search for lower electronic states (5 atoms): 12 s on one H200.", "ωB97M-V single point of a molecule in our DFT code, with a search for lower electronic states (5 atoms): 14 s on one H200.", "r²SCAN+rVV10 single point of the bulk crystal in our DFT code, with a search for lower electronic states (30 atoms): 18 s on 16 vCPUs (AMD EPYC).", "rev-vdW-DF2 single point of the bulk crystal in our DFT code, with a search for lower electronic states (30 atoms): 11 s on 16 vCPUs (AMD EPYC).", "RPBE single point of the bulk crystal in our DFT code, with a search for lower electronic states (30 atoms): 10 s on 16 vCPUs (AMD EPYC).", "HSE06-D3(BJ) single point of the bulk crystal in our DFT code, with a search for lower electronic states (30 atoms): 23 s on one H200.", "ωB97M-V single point of the bulk crystal in our DFT code, with a search for lower electronic states (30 atoms): 36 s on one H200."]}